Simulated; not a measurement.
{"formula": "Li3Mg2IrO6", "space_group": "C2/m", "property": "magnetic ground state among collinear orders", "method": {"name": "r²SCAN", "program": "dft", "known_error": "On insulators without a U in our tests, it told rightly whether a magnet has a net moment or is an antiferromagnet in 124 of 135, missed measured ordered moments by 0.4 μB on average, and gave an order to 9 of 22 that really have none. Its competing phases and elements may have used any of our builds. Put on one zero, their energies agreed within 0.13 meV per atom in nine of ten, but about one magnetic run in fifty ended in another state."}, "notes": ["The moments are spins alone, and a site's is that within a sphere whose radius is about 0.4 of its atom's shortest bond. That holds only a third to three quarters of a 4d or 5d ion's spin.", "A label such as O1 counts that element's sites, in the structure's order.", "The values with spin–orbit coupling rest on a further run, with no atom moved and the spins started along c. All the others leave it out.", "The ground state's two gaps alone don't show whether spin–orbit coupling has inverted the bands.", "With spin–orbit coupling a gap in r²SCAN is usually too narrow, unless the bands are inverted, so it needn't be nearer the real one than the gap without.", "The magnetic orders were compared without spin–orbit coupling, which is strong on Ir, and can change which is lowest."], "caution": "Some of these results are doubtful; see the notes after them.", "structure": {"cell": {"a": 5.121, "b": 8.94, "c": 5.092, "beta": 109.22}, "sites": [["Li", "2a", 0, 0, 0], ["Li", "4g", 0, 0.331, 0], ["Mg", "4h", 0, 0.1691, 0.5], ["Ir", "2d", 0, 0.5, 0.5], ["O", "4i", 0.2592, 0, 0.7254], ["O", "8j", 0.2377, 0.3388, 0.7341]], "relaxed_in": "r²SCAN", "starting_structure": "a calculated one, made by putting other elements into a structure from the Materials Project or the Crystallography Open Database and relaxing it with the learned potential PET-OMat"}, "values": {"magnetic_order": "antiferromagnetic", "kind_of_order_is_decided_in_this_method": true, "net_moment_μB_per_formula_unit": 0.0, "site_moments_μB": {"Ir": [0.85, -0.85], "O1": [0.17, -0.17], "O2": [0.08, -0.08]}, "with_spin_orbit": {"sizes_of_spin_moments_μB": {"Ir": 0.75, "O": 0.1}}, "without_it_on_the_same_k_points": {"sizes_of_spin_moments_μB": {"Ir": 0.85, "O": 0.11}}, "list_of_orders": [{"order": "the ground state's order (spins opposed in all of the Ir–Ir pairs at 5.09 Å, none at 5.12 Å and none at 5.15 Å)", "energy_meV_per_magnetic_atom": -7.3}, {"order": "parallel spins", "energy_meV_per_magnetic_atom": 0}, {"order": "spins opposed in all of the Ir–Ir pairs at 5.09 Å, all at 5.12 Å and half at 5.15 Å", "energy_meV_per_magnetic_atom": 2.2}, {"order": "spins opposed in none of the Ir–Ir pairs at 5.09 Å, all at 5.12 Å and half at 5.15 Å", "energy_meV_per_magnetic_atom": 7.9}]}, "ground_state": {"method": "r²SCAN", "program": "dft", "energy_above_hull_meV_per_atom": 12}, "notes_on_the_results": {"notes": ["By their coarse meshes of k-points, the list's energies can be several meV off.", "Spins are opposed in all of the Ir–Ir pairs at 5.09 Å and in none at 5.12 Å. The spins form alternating (001) layers, 4.8 Å apart.", "This is the lowest state found from eight collinear starts. The list's distances and energies, per Ir, are from rougher runs with fewer k-points, on the structure relaxed from parallel spins. With the full k-points, and relaxed only where that promised a gain, this state lies 7.2 meV per Ir below parallel spins. Relaxing this order promised next to no gain, so its structure is the one to which the parallel start relaxed. The list leaves out further states, from +8.4 up.", "Without a U, the gap in r²SCAN of a compound with moments on an open d shell can be several times too narrow.", "By the formula's charges, its Ir has four 5d electrons, and in an octahedron spin–orbit coupling usually leaves such an ion with no moment (J = 0). So the real crystal may well have no moments on Ir, and no order of them. In our tests K₂OsBr₆ and Ba₂YIrO₆ kept their moments even with the coupling, though both are really non-magnetic (Warzanowski et al., doi:10.1103/PhysRevB.108.125120, 2023; and Hammerath et al., arXiv:1707.06027, 2017)."]}}